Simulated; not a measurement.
{"formula": "BiNbO4", "space_group": "P-1", "property": "point defect", "of": {"defect": "Sn on Bi's site", "site": ["Bi", "2i", 0.2169, 0.1667, 0.1264]}, "method": {"name": "HSE06 supercell at one k-point, with the atoms held where r²SCAN left them after a search in PBEsol, and corrected for its size", "program": "VASP 6.6.1, with our DFT code for the band gap and the permittivities, and pydefect 0.10.1 for the correction", "known_error": "Twenty donors' levels were 0.13 eV from measured ones on average, but the eight deeper than 0.1 eV were 0.3 off and the worst 1.2."}, "notes": ["Only the nearest neighbours are listed, so longer bonds may be left out.", "In such a compound of Bi and Nb, HSE06's gap may be too wide as well as too narrow, and the levels' depths err with it.", "The remaining notes are on the crystal's structure and ground state.", "A real form can lie above another if it is made at high pressure or temperature. DFT can also misrank two forms, as r²SCAN puts rutile above anatase, and hcp Co above bcc.", "With spin–orbit coupling a gap in r²SCAN is usually too narrow, so it needn't be nearer the real one than the gap without."], "caution": "The crystal's structure or ground state is in some doubt; see the notes after the results.", "structure": {"cell": {"a": 5.543, "b": 7.651, "c": 7.973, "alpha": 77.79, "beta": 89.74, "gamma": 92.86}, "sites": [["Bi", "2i", 0.2169, 0.1667, 0.1264], ["Bi", "2i", 0.2651, 0.1219, 0.6282], ["Nb", "2i", 0.255, 0.6747, 0.1779], ["Nb", "2i", 0.2768, 0.6554, 0.6783], ["O", "2i", 0.0386, 0.8442, 0.6472], ["O", "2i", 0.0626, 0.4534, 0.7177], ["O", "2i", 0.0586, 0.894, 0.1765], ["O", "2i", 0.2011, 0.6704, 0.9515], ["O", "2i", 0.3434, 0.6808, 0.4472], ["O", "2i", 0.4209, 0.448, 0.2286], ["O", "2i", 0.4599, 0.1701, 0.8612], ["O", "2i", 0.4943, 0.104, 0.3219]], "relaxed_in": "r²SCAN", "starting_structure": "a measured one from the Crystallography Open Database"}, "values": {"host_band_gap_eV": 3.84, "stable_charges": [1, -1], "transition_levels": [{"charges": "+1/-1", "above_valence_band_eV": 2.48, "below_conduction_band_eV": 1.37}]}, "ground_state": {"method": "r²SCAN", "program": "our DFT code", "energy_above_hull_meV_per_atom": 8, "magnetic_order": "none"}, "notes_on_the_results": {"notes": ["Charges from +1 to −1 were calculated, in a supercell of 72 atoms whose images lie 9.7 Å apart. There, at one mean-value k-point, away from Γ, VASP relaxed ten defect structures with PBEsol, and then, with r²SCAN, the best at each charge that the defect held. A relaxation stops, often at its first step in the second functional, once it is predicted to gain under 4 meV more in the first or 8 meV in the second, and that gain is counted. One that runs out of steps may have up to 50 meV left. The size correction (after Kumagai and Oba) uses a static permittivity of 23 to 68 by axis. Of two sites it is on the one that is lowest at a charge of −1, by 0.05 eV in PBEsol. Its other charges were started only there, and on another site its levels may differ.", "VASP then ran HSE06 on three of the defect's structures and on the perfect cell, with the atoms held. Those are the states that were stable in r²SCAN or might become so, and the hybrid hasn't tested any other charge. The valence-band top is the perfect cell's highest level, moved by r²SCAN's step from its k-point to the true top, and the gap of 3.8 eV is HSE06's by our DFT code. These values leave out spin–orbit coupling, which narrows the ground state's gap by 0.11 eV.", "As the Fermi level rises through the gap, the defect's charge goes from +1 to −1. (+1/−1) lies 2.48 eV above the valence-band top and 1.37 eV below the conduction-band bottom. It takes more than one electron at once (negative U), and there the charge 0 lies 0.48 eV higher.", "Counting from the valence-band top, the study from r²SCAN's energies, in the same gap, has (+1/−1) at 2.51 eV.", "At a charge of −1, it has 5 O at 2.20 to 2.68 Å, where Bi had 5 O at 2.18 to 2.66 Å. At a charge of +1, it has 6 O at 2.06 to 2.21 Å, where Bi had 4 O at 2.18 to 2.50 Å.", "The remaining notes are on the crystal's structure and ground state.", "The crystal lies 8 meV per atom above another structure of this formula, a measured one (COD 1532718) in space group Pnna.", "Without spin–orbit coupling, a wide gap in r²SCAN of an oxide of Bi is typically within about 10% of the measured edge of absorption."]}, "run_times": {"this_property": ["Our DFT code, r²SCAN single point (24 atoms, 30 k-points): 16 s on 4 vCPUs (AMD EPYC).", "Our DFT code, HSE06 single point with band energies (24 atoms, 18 k-points, bands at 1 k-point): 85 s on 16 vCPUs (AMD EPYC).", "Our DFT code, r²SCAN single point with band energies (24 atoms, 64 k-points, bands at 4 k-points): 11 s on 16 vCPUs (AMD EPYC).", "Our DFT code, r²SCAN DFPT Γ-point phonons, permittivity and Born charges with their ground state (24 atoms, 30 k-points, further k-points of its own for the field's response): 92 s on 16 vCPUs (AMD EPYC).", "pydefect, finite-size charge corrections, 11 runs: 2 to 3 s each on 4 vCPUs, summing to 25 s.", "Its runs, timed or not, include those on the perfect crystal, and the semilocal search for the defect's structures."]}}